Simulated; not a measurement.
{"formula": "Sr2AlGe2", "space_group": "C2/m", "property": "optical response and colour of a metal", "method": {"name": "r²SCAN", "program": "dft", "known_error": "In our tests on 21 metals, its reflectance near 633 nm missed the measured one by 4 percentage points in the median, but by 19 to 28 in copper, TiN and AuAl₂, and in an earlier test by 38 in VN."}, "notes": ["The spectrum is that of independent particles, without local fields or spin–orbit coupling. The free electrons' damping isn't calculated, but taken as 0.1 eV. The transitions between bands are smeared by 0.1 eV, and their lifetimes, which would smooth peaks and dips, are left out.", "A reflectance is a flat surface's at normal incidence, and the colour is that of its mirror reflection in daylight. They and ε are means over polarisations. The film is free-standing and has that mean ε, and the sunlight is AM1.5G. The sphere is far smaller than the wavelength, and a value for a range is a mean over photon energy.", "The lowest plasmon is taken as the first energy at which ε₁ rises through zero with an ε₂ under 2, or under 5 if that zero is sharp. The strongest peak of energy loss can lie far higher. Over 8 eV ε₁ often grazes zero, so the plasmon can be many eV wide, and another zero could have counted. Its energy hasn't been tested against measurement."], "structure": {"cell": {"a": 11.881, "b": 4.522, "c": 11.072, "beta": 114.08}, "sites": [["Sr", "4i", 0.1053, 0, 0.4112], ["Sr", "4i", 0.2853, 0, 0.8472], ["Al", "4i", 0.4427, 0, 0.1874], ["Ge", "4i", 0.0423, 0, 0.915], ["Ge", "4i", 0.3895, 0, 0.3835]], "relaxed_in": "r²SCAN", "starting_structure": "a calculated one from the Alexandria database"}, "values": {"unscreened_plasma_energy_of_free_electrons_eV": 2.41, "least_unscreened_plasma_energy_over_polarisations_eV": 1.99, "polarisation_of_plasmon_and_onset": "in the direction in which the crystal conducts best", "lowest_plasmon_eV": 12.45, "interband_onset_eV": null, "reflectance_percent": {"450 nm": 43, "550 nm": 42, "633 nm": 40, "650 nm": 39}, "permittivity_at_633_nm": {"ε1": 9.6, "ε2": 12}, "interband_ε2": {"0.5 eV": 38, "0.75 eV": 25, "1 eV": 12, "1.25 eV": 8.3, "1.5 eV": 7.1, "2 eV": 13, "3 eV": 13, "5 eV": 6.2}, "colour_CIELAB": {"L*": 71, "a*": 0, "b*": -1, "C*": 1}, "sunlight_absorbed_by_an_opaque_piece_percent": 57, "daylight_through_a_10_nm_film_percent": 31, "width_of_hyperbolic_range_eV": 0.0, "absorption_of_a_small_sphere_in_water_um2_per_um3": {"400 to 700 nm": 13, "700 to 1350 nm": 9.0}, "mean_interband_ε2_from_800_to_2500_nm": 16}, "ground_state": {"method": "r²SCAN", "program": "dft", "energy_above_hull_meV_per_atom": 72, "magnetic_order": "none"}, "notes_on_the_results": {"notes": ["The free electrons' plasma energy is 2.41 eV (2.9 along b, 2.2 at 40° from c and 2.0 at 15° from a). The plasmon is given for light polarised in the direction in which the crystal conducts best. That polarisation's ε₁ first rises through zero at 1.41 eV, but with an ε₂ of 6.2 that is too damped to count as a plasmon. The lowest zero that is sharp, or has little loss, is the plasmon at 12.45 eV.", "Up to 8 eV, the mean ε₂ of the transitions between bands has a local peak of 14 at 2.3 eV. For light polarised in the direction in which the crystal conducts best, the ε₂ of the transitions between bands is already over 1 at 0.3 eV, the lowest energy that is looked at, so no onset is given. A clear window, in which it stays under 1 just above the plasmon, is looked for only where the plasmon lies under 5 eV.", "At 633 nm, depending on the polarisation, the reflectance runs from 36 to 44%, a contrast of 8 points.", "Between 0.5 and 5 eV, a small sphere of it in water absorbs with its most prominent peak at 1.36 eV, where its cross-section for each volume is 12 μm² per μm³ and ε is −1.0 + 6.9i for the polarisation that absorbs most. By 5 eV that cross-section has risen further, to 83. The sphere's plasmon needs ε₁ near −3.5 and a small ε₂.", "From 3.01 eV to 4.95 eV, ε₁ is negative for one polarisation and positive for another, and that is the widest of several such stretches. But to count as hyperbolic it has to be larger in size than ε₂ in both, and no such range is 0.05 eV wide. Within that stretch it comes nearest at 3.60 eV, where ε is −4.1 + 13i at 3° from c and 2.2 + 8.5i nearly perpendicular to the bc plane."]}, "run_times": {"this_property": ["r²SCAN single point with independent-particle optics (10 atoms, 240 k-points, 120-point k-mesh for the optics, 147 bands, k·p interpolation between the k-points): 37 s on 16 vCPUs (AMD EPYC)."]}}